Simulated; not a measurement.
{"formula": "NdNiO2", "space_group": "P4/mmm", "property": "electric field gradients and quadrupole couplings", "method": {"name": "r²SCAN+U (U = 2.4 eV on Ni)", "program": "our DFT code", "known_error": "These runs use our DFT code's usual PAW data, as the ground state did."}, "notes": ["The gradients are for atoms at rest. Vzz is the tensor's principal value of largest size. A coupling is the size of eQVzz/h, for the isotope's tabulated quadrupole moment Q (Stone, IAEA, INDC(NDS)-0833, 2021).", "The gradients are those of the magnetic state, whose order, uneven filling of the orbitals or slight distortion can give a site a gradient or an asymmetry that the structure's symmetry forbids. Where it makes a site's atoms differ, the largest is given. An NQR line leaves out the hyperfine field of that order, which would split it.", "In our tests on five metals of lanthanides with 4f in the core, each relaxed in both codes, our DFT code's and VASP's gradients at atoms other than the lanthanide and Pt differed by up to a quarter, and small ones and their asymmetries by more.", "Any hyperfine field from the 4f moments of Nd is left out.", "The remaining notes are on the crystal's structure and ground state.", "Nd is calculated as trivalent, with its 4f electrons held in the core, so their moment and levels are left out. Its PAW file is pslibrary's, regenerated with an added f projector that was set by agreement with VASP.", "r²SCAN+U can choose the wrong magnetic order, or give one to a crystal that really has none."], "caution": "Some of these results are doubtful; see the notes after them.", "values": {"sites": {"Nd": {"Vzz_1e21_V_per_m2": null}, "Ni": {"Vzz_1e21_V_per_m2": 1.7, "asymmetry": 0.0, "isotope": "61Ni", "quadrupole_coupling_size_MHz": 6.67, "highest_NQR_line_MHz": 3.34}, "O": {"Vzz_1e21_V_per_m2": 3.5, "asymmetry": 0.41, "Vzz_axis": "at right angles to c (towards a neighbouring Ni)", "isotope": "17O", "quadrupole_coupling_size_MHz": 2.16, "highest_NQR_line_MHz": 0.63}}}, "structure": {"cell": {"a": 3.948, "c": 3.251}, "sites": [["Nd", "1a", 0, 0, 0], ["Ni", "1d", 0.5, 0.5, 0.5], ["O", "2e", 0, 0.5, 0.5]], "relaxed_in": "r²SCAN+U (U = 2.4 eV on Ni)", "starting_structure": "a measured one from the Crystallography Open Database"}, "ground_state": {"method": "r²SCAN+U", "program": "our DFT code", "energy_above_hull_meV_per_atom": 254, "magnetic_order_without_4f_moments": "antiferromagnetic"}, "notes_on_the_results": {"notes": ["In 10²¹ V/m², Vzz comes out as −0.2 (asymmetry 0.00) at Nd. That isn't given as a value, since the 4f electrons are frozen as a round shell, which leaves out their own gradient.", "By Löwdin's projections in our DFT code, O's p orbital along the axis of Vzz holds 1.67 electrons, and the two across it 1.70 each on average. These counts move charge from anions to cations, so they compare only between sites with like neighbours, and to about 0.03 electron. In our tests an imbalance of under 0.2 electron followed the gradient poorly.", "The gradient at Ni is less sure than the known error says. In our repeats of gradients over 0.3 × 10²¹ V/m² that passed our other checks, our DFT code's and VASP's sizes differed by over a quarter at 17 of 48 sites of Ni, against 4% of the sites of most other elements.", "At Ni, a coarser mesh of k-points may change the gradient by up to a quarter, or by 0.04 × 10²¹ V/m² where it is small.", "The remaining notes are on the crystal's structure and ground state.", "The lowest calculated mixture of competing phases rests on the fitted energy of Ni, with which that metal's compounds are usually off by 0.1 eV for each of its atoms, and seldom by over 0.3. Alloys and other metal-rich compounds of Ni are left out in r²SCAN+U, and one of them might lower the mixture.", "The electrons with a U may settle in several states, and this is the lowest that a search found in this cell.", "The crystal comes out as a metal with its U, which suits insulators: a U favours moments, and an order of charges or orbitals that would open a gap can be missed."]}, "run_times": {"this_property": ["Our DFT code, r²SCAN+U single point with electric field gradients (8 atoms, 3,872 k-points, spin-polarised): 2.2 min on 4 vCPUs (Intel Xeon).", "Our DFT code, r²SCAN+U single point with electric field gradients on a coarser k-mesh as a check (8 atoms, 1,792 k-points, spin-polarised): 62 s on 4 vCPUs (Intel Xeon).", "Our DFT code, r²SCAN+U single point (8 atoms, 882 k-points, spin-polarised): 54 s on 4 vCPUs (AMD EPYC).", "Together these used 16 vCPU-minutes."]}}